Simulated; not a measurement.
{"formula": "Y4In5S13", "space_group": "Pbam", "property": "electric field gradients and quadrupole couplings", "method": {"name": "r²SCAN", "program": "dft", "known_error": "In our tests on 74 crystals, 83 quadrupole couplings of various elements lay typically 10% from the measured ones, and within 25% four times in five, though small ones can be far off."}, "notes": ["The gradients are for atoms at rest. Vzz is the tensor's principal value of largest size. A coupling is the size of eQVzz/h, for the isotope's tabulated quadrupole moment Q (Stone, IAEA, INDC(NDS)-0833, 2021). A site's number counts its element's sites in the structure's order.", "Spin–orbit coupling is left out, which can move the gradients at and beside In. In our tests it moved some heavy elements' by next to nothing, and Bi's in Bi₂Se₃ by over half."], "caution": "Some of these results are doubtful; see the notes after them.", "structure": {"cell": {"a": 11.933, "b": 21.37, "c": 3.845}, "sites": [["Y", "4g", 0.0209, 0.3249, 0], ["Y", "4g", 0.1838, 0.1601, 0], ["In", "2a", 0, 0, 0], ["In", "4h", 0.153, 0.5084, 0.5], ["In", "4h", 0.1585, 0.8344, 0.5], ["S", "2c", 0, 0.5, 0], ["S", "4g", 0.1599, 0.7624, 0], ["S", "4g", 0.2043, 0.0266, 0], ["S", "4h", 0, 0.0903, 0.5], ["S", "4h", 0.0904, 0.2366, 0.5], ["S", "4h", 0.1438, 0.6357, 0.5], ["S", "4h", 0.1553, 0.3858, 0.5]], "relaxed_in": "r²SCAN", "starting_structure": "a calculated one from the Open Quantum Materials Database"}, "values": {"sites": {"Y1": {"Vzz_1e21_V_per_m2": 5.37, "asymmetry": 0.41}, "Y2": {"Vzz_1e21_V_per_m2": 5.58, "asymmetry": 0.93}, "In1": {"Vzz_1e21_V_per_m2": -12.9, "asymmetry": 0.05, "Vzz_axis": "towards a neighbouring S", "isotope": "115In", "quadrupole_coupling_size_MHz": 240, "highest_NQR_line_MHz": 40.0}, "In2": {"Vzz_1e21_V_per_m2": 1.87, "asymmetry": 0.06, "Vzz_axis": "at 70° to its shortest bond (to S)", "isotope": "115In", "quadrupole_coupling_size_MHz": 34.9, "highest_NQR_line_MHz": 5.82}, "In3": {"Vzz_1e21_V_per_m2": -2.42, "asymmetry": 0.19, "Vzz_axis": "at 59° to its shortest bond (to S)", "isotope": "115In", "quadrupole_coupling_size_MHz": 45.1, "highest_NQR_line_MHz": 7.5}, "S1": {"Vzz_1e21_V_per_m2": -11.3, "asymmetry": 0.28, "isotope": "33S", "quadrupole_coupling_size_MHz": 18.9, "highest_NQR_line_MHz": 9.59}, "S2": {"Vzz_1e21_V_per_m2": -9.02, "asymmetry": 0.02, "isotope": "33S", "quadrupole_coupling_size_MHz": 15.1, "highest_NQR_line_MHz": 7.57}, "S3": {"Vzz_1e21_V_per_m2": 6.47, "asymmetry": 0.71, "isotope": "33S", "quadrupole_coupling_size_MHz": 10.9, "highest_NQR_line_MHz": 5.87}, "S4": {"Vzz_1e21_V_per_m2": 6.33, "asymmetry": 0.29, "isotope": "33S", "quadrupole_coupling_size_MHz": 10.6, "highest_NQR_line_MHz": 5.38}, "S5": {"Vzz_1e21_V_per_m2": -6.09, "asymmetry": 0.01, "isotope": "33S", "quadrupole_coupling_size_MHz": 10.2, "highest_NQR_line_MHz": 5.11}, "S6": {"Vzz_1e21_V_per_m2": -0.47, "asymmetry": 0.49, "isotope": "33S", "quadrupole_coupling_size_MHz": 0.797, "highest_NQR_line_MHz": 0.414}, "S7": {"Vzz_1e21_V_per_m2": 6.91, "asymmetry": 0.92, "isotope": "33S", "quadrupole_coupling_size_MHz": 11.6, "highest_NQR_line_MHz": 6.56}}}, "ground_state": {"method": "r²SCAN", "program": "dft", "energy_above_hull_meV_per_atom": 54, "magnetic_order": "none"}, "notes_on_the_results": {"notes": ["By Löwdin's projections, In1's p orbital along the axis of Vzz holds 0.55 electrons, and the two across it 0.49 each on average; In2's p orbital along the axis of Vzz holds 0.50 electrons, and the two across it 0.51 each on average; In3's p orbital along the axis of Vzz holds 0.52 electrons, and the two across it 0.50 each on average. These counts move charge from anions to cations, so they compare only between sites with like neighbours, and to about 0.03 electron. In our tests an imbalance of under 0.2 electron followed the gradient poorly.", "At Y1, Y2, S1, S2, S3, S4, S5, S6 and S7, a coarser mesh of k-points may change the gradient by up to a quarter, or by 0.04 × 10²¹ V/m² where it is small.", "Where the asymmetry is near 1, Vzz's sign and axis say little.", "The remaining notes are on the crystal's structure and ground state.", "The ground state's Fermi level lies about 0.7 eV above a gap of about 1.0 eV, with 2 electrons between them for every 44 atoms."]}, "run_times": {"this_property": ["r²SCAN single point with electric field gradients, 2 runs (44 atoms): 29 s (54 k-points) and 78 s (112 k-points) on 16 vCPUs (Intel Xeon).", "r²SCAN single point (44 atoms, 108 k-points): 54 s on 16 vCPUs (AMD EPYC).", "Together these used 43 vCPU-minutes."]}}